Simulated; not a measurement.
{"formula": "Ba(BF4)2", "space_group": "C2/m", "property": "point defect", "of": {"defect": "interstitial F"}, "method": {"name": "r²SCAN supercell at one k-point, searched from several starting structures in PBEsol, relaxed in VASP, given its energies by single points in our DFT code, corrected for its size, and set against HSE06's band edges", "program": "VASP 6.6.1 for the supercells' structures, with our DFT code for their energies, our DFT code for the band edges and the permittivity, and pydefect 0.10.1 for the correction", "known_error": "This sort of defect wasn't checked systematically, but donors' levels deeper than 0.1 eV were 0.4 eV from measured ones on average, and anion vacancies' 0.6 eV; formation energies were 0.5 eV off for Schottky and Frenkel pairs, nearly all in halides, and a like calculation of neutral oxygen vacancies was 0.8 eV off. All those tests but the oxygen vacancies' had VASP's energies for the supercells, and not our DFT code's. The cells weren't relaxed again in our DFT code, which would usually change the energies only slightly. A capture's relaxation and emission peak are more sensitive to that."}, "notes": ["Charges from +3 to −1 were calculated, in a supercell of 55 atoms whose images lie 9.5 Å apart. There, at one mean-value k-point, away from Γ, VASP relaxed 17 defect structures with PBEsol, and then, with r²SCAN, the best at each charge that the defect held. A relaxation stops, often at its first step in the second functional, once it is predicted to gain under 4 meV more in the first or 8 meV in the second, and that gain is counted. One that runs out of steps may have up to 50 meV left. The size correction (after Kumagai and Oba) uses a static permittivity of 5.1 to 7.6 by axis.", "The remaining notes are on the crystal's structure and ground state.", "The gap of a halide in r²SCAN is typically 25 to 35% too narrow, by our tests."], "caution": "Some of these results are doubtful; see the notes after them.", "structure": {"cell": {"a": 12.531, "b": 5.024, "c": 4.746, "beta": 111.95}, "sites": [["Ba", "2a", 0, 0, 0], ["B", "4i", 0.3481, 0, 0.2873], ["F", "4i", 0.2293, 0, 0.1421], ["F", "4i", 0.4004, 0, 0.0686], ["F", "8j", 0.1153, 0.2711, 0.5345]], "relaxed_in": "r²SCAN", "starting_structure": "a measured one from the Crystallography Open Database"}, "values": {"host_band_gap_eV": 10.63, "stable_charges": [1, 0, -1], "transition_levels": [{"charges": "+1/0", "above_valence_band_eV": 1.7, "below_conduction_band_eV": 8.93}, {"charges": "0/-1", "above_valence_band_eV": 3.07, "below_conduction_band_eV": 7.56}], "formation_energy_with_fermi_level_at_valence_band_top_eV": {"+1": 0.53, "0": 2.23, "-1": 5.3}, "formation_energy_with_fermi_level_in_mid_gap_eV": -0.01, "growth_for_these_energies": {"favours_the_defect": "most", "chemical_potentials_from_elements_at_0_K_eV": {"F": -1.09}, "in_equilibrium_with": ["F₂ gas at 1000 K and 1 bar"]}, "opposite_growth": {"chemical_potentials_from_elements_at_0_K_eV": {"F": -4.32}, "in_equilibrium_with": ["elemental B", "solid Ba(BF₄)F from our own calculations"], "adds_to_formation_energy_eV": 3.23}, "unpaired_electrons": {"+1": 0, "0": 1, "-1": 0}, "capture_of_a_carrier": {"charge_before": 0, "captures": "electron", "zero_phonon_line_eV": 7.55, "relaxation_energy_eV": 2.33, "mean_phonon_energy_meV": 60, "huang_rhys_factor": 38.5, "classical_barrier_to_nonradiative_capture_eV": 2.94, "emission_peak_if_radiative_eV": 5.23, "emission_width_at_300_K_eV": 0.97}}, "ground_state": {"method": "r²SCAN", "program": "our DFT code", "energy_above_hull_meV_per_atom": 0, "magnetic_order": "none"}, "notes_on_the_results": {"notes": ["Aligned by the mean electrostatic potential, HSE06's valence-band top lies 1.16 eV below r²SCAN's, and its conduction-band bottom 0.30 eV above r²SCAN's, whose gap is 9.16 eV with the supercell's settings. Unless it is said below, a deep level stays put while those edges move, so its depth changes by that edge's shift.", "The formation energies and levels are from single points in our DFT code with r²SCAN, at the same k-point, on the structures that VASP relaxed: the perfect cell's and the defect's at charges of +1, 0 and −1. The elements' energies are our DFT code's too, as the chemical potentials are. The structures, the spins, the orbitals that decide which states count and the relaxation that follows a capture are VASP's. So are r²SCAN's own gap and band edges above, and the energy by which the perfect crystal traps a carrier, which therefore compares only roughly with the energies here.", "At a charge of −1, it has 2 Ba at 2.36 Å and 4 F at 2.55 to 2.57 Å. At a charge of 0, with one unpaired electron and 68% of the atoms' spin on one F, it has 4 F at 2.09 to 2.49 Å. At a charge of +1, it has 1 F at 1.43 Å, and one B atom has moved 0.9 Å away from it.", "From its element at 0 K, whatever else that would form, it costs 1.09 eV less.", "At a charge of 0 the defect can capture an electron from the conduction-band bottom, which frees 7.55 eV. The atoms then move, by 5.7 amu^½ Å in mass-weighted distance, and give 2.33 eV to phonons, so the emission peaks at 5.23 eV. Of that relaxation, 0.77 eV is the correction for the cell's size, mostly for the ions' polarisation beyond it. The motion and its forces are only those within the cell. By the forces that set off that motion, the phonons' mean energy is 60 meV, and so the Huang–Rhys factor is 38. That makes the band 0.88 eV wide at half its height in the cold, and 0.97 eV at 300 K. The two states' parabolas cross 2.9 eV up, which is the classical barrier to capture without light. Any error in HSE06's gap passes into these energies. Stiff modes rule the phonons' mean energy, so the Huang–Rhys factor is a lower bound. The electron is taken from its band's edge, though by this method it first traps itself in this crystal, by 0.93 eV, which would lower the zero-phonon line by as much. In our tests in GaN, this method's emission peaks were 0.15 to 0.9 eV too low.", "F₂ is taken as no richer than at 1000 K and 1 bar, and all else is at 0 K. With the Fermi level less than 5.33 eV below the conduction-band bottom its energy is below zero, so it would form until it had pushed the Fermi level back.", "By this method, the last hole at a charge of +1 is bound hardly more deeply, if at all, than one that traps itself in the perfect crystal, which gains 2.27 eV with its self-interaction avoided. So it may belong or pass to the host, and that charge may not be stable. Each charge's spin was chosen at a k-point that splits degenerate levels, and in PBEsol unless another came close there, so a higher one may be the true one. Only its likeliest places were calculated, so a lower one may have been missed. Only the nearest neighbours are listed, so longer bonds may be left out. HSE06 often makes so wide a gap too narrow, by a few tenths of an eV or, in the widest, by over 2 eV, so levels may lie further from one edge or both than is given, and one just inside the true gap may be missed. The edges' error also passes into the formation energies of charged states, and of those with a shallow or localised carrier."]}, "run_times": {"this_property": ["Our DFT code, r²SCAN single point, 5 runs: from 7 s (11 atoms, 64 k-points) to 39 s (56 atoms, 1 k-point, spin-polarised) on 4 vCPUs, summing to 1.9 min.", "Our DFT code, HSE06 single point with band energies (11 atoms, 32 k-points, bands at 1 k-point): 20 s on 16 vCPUs (AMD EPYC).", "Our DFT code, r²SCAN single point with band energies (11 atoms, 147 k-points, bands at 4 k-points): 12 s on 4 vCPUs (AMD EPYC).", "Our DFT code, r²SCAN DFPT Γ-point phonons, permittivity and Born charges with their ground state (11 atoms, 64 k-points, further k-points of its own for the field's response): 14 s on 16 vCPUs (AMD EPYC).", "pydefect, finite-size charge corrections, 20 runs: 2 to 3 s each on 4 vCPUs, summing to 43 s.", "Its runs, timed or not, include those on the perfect crystal, and any on an element, but not those behind its hull of competing phases."]}}